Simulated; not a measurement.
{"formula": "LiCo8O16", "space_group": "P1", "property": "relaxed structure and formation energy", "method": {"name": "r²SCAN+U (U = 2.3 eV on Co)", "program": "dft", "known_error": "On oxides and halides with a U in our tests, it missed measured formation enthalpies by 0.03 eV per atom and volumes by 1% on average. Its competing phases and elements may have used any of our builds. Put on one zero, their energies agreed within 0.13 meV per atom in nine of ten, but about one magnetic run in fifty ended in another state."}, "notes": ["A learned potential took the relaxation's first steps, and DFT finished it. No distortion of lower symmetry was looked for, except any that an order of spins or orbitals brings, so the crystal may be unstable against one.", "The hull is built from a list of measured and predicted phases of these elements, in the same method. Most of those were relaxed by a learned potential and then loosely by DFT, which in a few left the potential's cell as it was.", "The energies of the metals with a U, and of O₂, F₂ and Cl₂, each have a shift that is fitted to measured formation enthalpies.", "A label such as Co1 counts that element's sites, in the structure's order.", "The formation energy is relative to bcc Li, Co's fitted energy and O₂'s fitted energy.", "In our tests on oxides, the gap in r²SCAN with a U missed measured ones by 0.5 eV on average, and was about as often too wide as too narrow.", "r²SCAN+U can choose the wrong magnetic order, or give one to a crystal that really has none.", "With a U, an order of the d orbitals can distort a crystal far more than it really does."], "caution": "Some of these results are doubtful; see the notes after them.", "values": {"formation_energy_eV_per_atom": -0.978, "energy_above_hull_meV_per_atom": 149, "band_gap_eV": 1.35, "density_g_per_cm3": 4.7, "volume_Å3_per_atom": 10.38, "magnetic_order": "ferrimagnetic", "kind_of_order_is_decided_in_this_method": false, "net_moment_μB_per_formula_unit": 1.0, "dimensions_of_bonding": 3, "is_polar": true, "nearest_neighbours_Å": {"Co–O": 1.84, "Li–O": 2.09}, "neighbours": {"Li": "6 O at 2.09 to 2.19 Å [LiO₆ octahedron, angles 78 to 104°]", "Co1, Co2, Co3, Co4, Co5, Co6, Co7 and Co8": "6 O at 1.84 to 1.91 Å [CoO₆ octahedron, angles 82 to 100°]", "O1, O5, O10, O14, O15 and O16": "3 Co at 1.86 to 1.91 Å and 1 Li at 2.09 to 2.19 Å", "O2, O3, O4, O6, O7, O8, O9, O11, O12 and O13": "3 Co at 1.84 to 1.89 Å"}, "shortest_distances_of_other_pairs_Å": {"Co–Co": 2.78, "Li–Co": 2.88}, "lowest_mixture_of_other_formulas": [{"formula": "Co3O4", "space_group": "Fd-3m", "share_of_atoms": 0.653, "formation_energy_eV_per_atom": -1.309, "structure_is_from": "the Materials Project"}, {"formula": "O2", "share_of_atoms": 0.187}, {"formula": "LiCoO2", "space_group": "R-3m", "share_of_atoms": 0.16, "formation_energy_eV_per_atom": -1.699, "structure_is_from": "the Materials Project"}], "energy_above_that_mixture_meV_per_atom": 149}, "structure": {"cell": {"a": 6.363, "b": 6.436, "c": 7.418, "alpha": 75.52, "beta": 65.9, "gamma": 70.79}, "sites": [["Li", "1a", 0, 0, 0], ["Co", "1a", 0.0646, 0.4488, 0.8149], ["Co", "1a", 0.1833, 0.3186, 0.4426], ["Co", "1a", 0.3139, 0.1969, 0.0652], ["Co", "1a", 0.441, 0.0723, 0.6896], ["Co", "1a", 0.5527, 0.9383, 0.3209], ["Co", "1a", 0.6794, 0.8142, 0.9456], ["Co", "1a", 0.8097, 0.6935, 0.5696], ["Co", "1a", 0.9265, 0.5634, 0.1974], ["O", "1a", 0.1192, 0.1896, 0.7121], ["O", "1a", 0.1273, 0.5754, 0.5511], ["O", "1a", 0.2396, 0.0646, 0.3318], ["O", "1a", 0.2471, 0.4493, 0.1798], ["O", "1a", 0.359, 0.945, 0.9565], ["O", "1a", 0.3807, 0.3278, 0.8004], ["O", "1a", 0.4925, 0.8142, 0.5867], ["O", "1a", 0.4997, 0.1973, 0.424], ["O", "1a", 0.6145, 0.6818, 0.2145], ["O", "1a", 0.6282, 0.0704, 0.0556], ["O", "1a", 0.7486, 0.5592, 0.8307], ["O", "1a", 0.7504, 0.9479, 0.6769], ["O", "1a", 0.8674, 0.4364, 0.4619], ["O", "1a", 0.873, 0.8231, 0.298], ["O", "1a", 0.9967, 0.3068, 0.079], ["O", "1a", 0.9977, 0.7015, 0.9346]], "relaxed_in": "r²SCAN+U (U = 2.3 eV on Co)", "before_relaxation": {"source": "a calculated one from the Materials Project", "space_group": "P-1", "cell": {"a": 6.515, "b": 6.543, "c": 7.48, "alpha": 75.95, "beta": 66.3, "gamma": 69.65}, "sites": [["Li", "1a", 0, 0, 0], ["Co", "2i", 0.0682, 0.4431, 0.8091], ["Co", "2i", 0.1866, 0.3125, 0.4372], ["Co", "2i", 0.3185, 0.1896, 0.0611], ["Co", "2i", 0.4412, 0.065, 0.6856], ["O", "2i", 0.0027, 0.303, 0.0725], ["O", "2i", 0.1263, 0.1827, 0.7058], ["O", "2i", 0.1275, 0.5699, 0.5451], ["O", "2i", 0.2464, 0.4429, 0.1774], ["O", "2i", 0.2496, 0.0557, 0.3262], ["O", "2i", 0.3689, 0.9388, 0.953], ["O", "2i", 0.3813, 0.321, 0.7957], ["O", "2i", 0.4952, 0.8088, 0.5835]]}}, "notes_on_the_results": {"notes": ["The crystal's relaxation began in space group P-1 with 25 atoms in the primitive cell, and didn't keep that symmetry.", "Through its 6 O, Li shares edges with 6 Co, and corners with 6 Co. Through its 6 O, each Co shares edges with 0 to 1 Li and 6 Co, and a corner with 0 to 1 Li.", "No other structure of this formula was found to lie lower.", "The magnetic order is undecided, since the lowest states are too close to rank with confidence.", "Occupations of the d shells' natural orbitals, out of 1 for each spin, with U = 2.3 eV on Co: Co1, majority 1.00, 0.99 × 2, 0.57, 0.54 and minority 0.99 × 2, 0.45, 0.39, 0.15; Co8, majority 1.00, 0.99 × 2, 0.56, 0.54 and minority 0.99 × 2, 0.46, 0.38, 0.17; Co2, majority 0.99 × 3, 0.56, 0.55 and minority 0.99 × 2, 0.44, 0.40, 0.15; Co7, majority 0.99 × 3, 0.56, 0.55 and minority 0.99 × 2, 0.42, 0.41, 0.15. Other sites are left out.", "The electrons with a U may settle in several states, and this is the lowest that a search found in this cell. The orbitals with a U have less symmetry than the starting structure, and the atoms were free to follow.", "Whether the band gap is direct is left open, since the calculated cell is nearly 8 copies of a smaller one, whose bands it folds together."]}, "run_times": {"relaxation_and_ground_state": ["The learned potential PET-OMat, first guess at the structure, which DFT may not use (25 atoms): 15 s on 4 vCPUs (AMD EPYC).", "r²SCAN+U single point, 12 runs: from 27 s (25 atoms, 36 k-points, light settings) to 6.9 min (25 atoms, 180 k-points, spin-polarised) on 4 vCPUs, summing to 26 min.", "r²SCAN+U single point, 70 runs (spin-polarised): from 8 s (25 atoms, 36 k-points, light settings) to 2.8 min (25 atoms, 100 k-points, light settings) on 16 vCPUs, summing to 58 min.", "r²SCAN+U search for the lowest filling of the orbitals, 4 runs (25 atoms, 12 k-points, spin-polarised, light settings): 1.9 to 15 min each on 4 vCPUs, summing to 43 min.", "r²SCAN+U single point, with its SCF unconverged, 2 runs (25 atoms, 36 k-points, spin-polarised): 6.8 to 20 min each on 4 vCPUs (AMD EPYC).", "r²SCAN+U single point, 3 runs (25 atoms, 36 k-points, spin-polarised): 4.9 to 7.3 min each on 16 vCPUs (AMD EPYC), summing to 18 min.", "r²SCAN+U single point (25 atoms, 36 k-points, spin-polarised): 71 s on one H100 GPU.", "r²SCAN+U relaxation, 2 runs (25 atoms, 36 k-points, spin-polarised): 4 s (2 steps) and 7 s (8 steps) on one H100 GPU.", "r²SCAN+U relaxation (25 atoms, 36 k-points, spin-polarised, 6 steps): 93 s on 4 vCPUs (AMD EPYC 9R45).", "r²SCAN+U relaxation, 5 runs (spin-polarised): from 44 s (50 atoms, 18 k-points, 6 steps) to 19 min (25 atoms, 144 k-points, 23 steps) on 16 vCPUs, summing to 26 min.", "r²SCAN+U single point with band energies, 3 runs (25 atoms, 180 k-points, spin-polarised): from 2.0 min (bands at 15 k-points) to 3.5 min (bands at 156 k-points) on 16 vCPUs (Intel Xeon), summing to 7.7 min.", "Together these used 36 vCPU-hours and 82 s of an H100."]}}